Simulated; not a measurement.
{"formula": "BaMg2Ga2N4", "space_group": "Cm", "property": "effective masses", "method": {"name": "r²SCAN without spin–orbit coupling or phonons, as the bare bands' conductivity masses, averaged over each edge's carriers at 300 K", "program": "Our DFT code and BoltzTraP2 26.3.1", "known_error": "In our tests against HSE06 with spin–orbit coupling, r²SCAN's mean masses were 8% off for the electrons of 12 semiconductors and 13% off for the holes of nine, which were mostly too light."}, "notes": ["A carrier's mass is the harmonic mean over directions.", "The distance to the next band is the least at one k-point, among the states within 0.1 eV of the edge.", "The remaining notes are on the crystal's structure and ground state.", "The gap in r²SCAN is typically 20 to 30% too narrow, by our tests."], "values": {"electron_mass_mₑ": 0.26, "electron_masses_by_direction_mₑ": {"along b": 0.24, "at 8° from a": 0.26, "at 8° from the normal to the ab plane": 0.28}, "electron_density_of_states_mass_mₑ": 0.25, "effective_density_of_conduction_states_at_300_K_per_cm3": 3.2e+18, "conduction_bottom_at": "Γ", "distance_to_the_next_conduction_band_eV": 0.91, "hole_mass_mₑ": 2.3, "hole_masses_by_direction_mₑ": {"at 18° from c": 2.0, "at 18° from the normal to the bc plane": 2.1, "along b": 2.7}, "hole_density_of_states_mass_mₑ": 4.0, "effective_density_of_valence_states_at_300_K_per_cm3": 2e+20, "valence_top_at": "Γ", "distance_to_the_next_valence_band_eV": 0.0}, "structure": {"cell": {"a": 11.835, "b": 3.412, "c": 8.397, "beta": 134.81}, "sites": [["Ba", "2a", 0, 0, 0], ["Mg", "2a", 0.1766, 0, 0.5504], ["Mg", "2a", 0.636, 0, 0.8142], ["Ga", "2a", 0.3692, 0, 0.1799], ["Ga", "2a", 0.813, 0, 0.4547], ["N", "2a", 0.2498, 0, 0.8574], ["N", "2a", 0.3962, 0, 0.6272], ["N", "2a", 0.5958, 0, 0.3595], ["N", "2a", 0.7859, 0, 0.1969]], "relaxed_in": "r²SCAN", "starting_structure": "a calculated one, made by putting other elements into a structure from the Materials Project or the Crystallography Open Database and relaxing it with the learned potential PET-OMat"}, "ground_state": {"method": "r²SCAN", "program": "our DFT code", "energy_above_hull_meV_per_atom": 0, "magnetic_order": "none"}, "repeats": [{"of": "a calculation of effective masses", "report": ["Carrier masses, on the structure that our DFT code relaxed, by BoltzTraP2 on VASP's bands in r²SCAN without spin–orbit coupling, whose gap is 2.48 eV. They are averaged over the carriers in all of a band edge's valleys at 300 K, with one relaxation time.", "Electrons, whose edge lies at Γ: 0.24 mₑ along b, 0.26 at 8° from a and 0.28 at 8° from the normal to the ab plane, with a harmonic mean of 0.26. Their density-of-states mass, with all bands and valleys, is 0.25 mₑ. At the edge's own wavevector, the next band lies 1.06 eV higher. Among the states within 0.1 eV of the edge, that vertical distance falls to about 0.92 eV.", "Holes, whose edge lies at Γ: 2.00 mₑ at 17° from c, 2.14 at 17° from the normal to the bc plane and 2.64 along b, with a harmonic mean of 2.23. Their density-of-states mass, with all bands and valleys, is 4.03 mₑ. Two bands meet at the edge.", "Each run chooses its own uniform k-mesh, which here has 480 points, so part of any difference from another run may be the mesh's."], "run_times": {"this_calculation": ["BoltzTraP2, band interpolation and Boltzmann transport (9 atoms, 6 bands, 647 irreducible k-points): 13 s on 4 vCPUs (Intel Xeon)."]}}], "run_times": {"this_property": ["Our DFT code, r²SCAN single point with band energies (9 atoms, 81 k-points, bands at 134 k-points): 22 s on 4 vCPUs (AMD EPYC).", "Our DFT code, r²SCAN single point with band energies, 4 runs (9 atoms, 81 k-points): from 8 s (bands at 258 k-points) to 9 s (bands at 320 k-points) on 16 vCPUs (AMD EPYC), summing to 35 s.", "BoltzTraP2, band interpolation and Boltzmann transport (9 atoms, 6 bands, 649 irreducible k-points): 13 s on 4 vCPUs (Intel Xeon).", "Together these used 12 vCPU-minutes."]}}